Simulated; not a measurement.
{"formula": "Zn3CoFe8O16", "space_group": "P-4m2", "property": "relaxed structure and formation energy", "method": {"name": "r²SCAN+U (U = 2.3 eV on Co and 2.5 eV on Fe)", "program": "dft", "known_error": "On oxides and halides with a U in our tests, it missed measured formation enthalpies by 0.03 eV per atom and volumes by 1% on average. Its competing phases and elements may have used any of our builds. Put on one zero, their energies agreed within 0.13 meV per atom in nine of ten, but about one magnetic run in fifty ended in another state."}, "notes": ["A learned potential took the relaxation's first steps, and DFT finished it. No distortion of lower symmetry was looked for, except any that an order of spins or orbitals brings, so the crystal may be unstable against one.", "The hull is built from a list of measured and predicted phases of these elements, in the same method. Most of those were relaxed by a learned potential and then loosely by DFT, which in a few left the potential's cell as it was.", "The energies of the metals with a U, and of O₂, F₂ and Cl₂, each have a shift that is fitted to measured formation enthalpies.", "A label such as Zn1 counts that element's sites, in the structure's order.", "The formation energy is relative to hcp Zn, Co's fitted energy, Fe's fitted energy and O₂'s fitted energy.", "Our list of phases has no other structure of this formula, so none was compared.", "The relaxed crystal is itself among the listed phases, one from the Materials Project.", "In our tests on oxides, the gap in r²SCAN with a U missed measured ones by 0.5 eV on average, and was about as often too wide as too narrow.", "r²SCAN+U can choose the wrong magnetic order, or give one to a crystal that really has none."], "caution": "Some of these results are doubtful; see the notes after them.", "values": {"formation_energy_eV_per_atom": -1.676, "energy_above_hull_meV_per_atom": 3, "band_gap_eV": 1.28, "density_g_per_cm3": 5.27, "volume_Å3_per_atom": 10.78, "magnetic_order": "antiferromagnetic", "kind_of_order_is_decided_in_this_method": true, "net_moment_μB_per_formula_unit": 0.0, "dimensions_of_bonding": 3, "is_polar": false, "nearest_neighbours_Å": {"Co–O": 1.97, "Zn–O": 1.97, "Fe–O": 2.03}, "neighbours": {"Zn1 and Zn2": "4 O at 1.97 to 1.98 Å [ZnO₄ tetrahedron]", "Co": "4 O at 1.97 Å [CoO₄ tetrahedron]", "Fe1 and Fe2": "6 O at 2.03 to 2.04 Å [FeO₆ octahedron, angles 85 to 95°]", "O1, O2 and O4": "1 Zn at 1.97 to 1.98 Å and 3 Fe at 2.03 to 2.04 Å", "O3": "1 Co at 1.97 Å and 3 Fe at 2.03 Å"}, "shortest_distances_of_other_pairs_Å": {"Fe–Fe": 2.98, "Zn–Fe": 3.5, "Co–Fe": 3.5, "Zn–Zn": 3.66, "Zn–Co": 3.66}, "lowest_mixture_of_other_formulas": [{"formula": "ZnFe2O4", "space_group": "Fd-3m", "share_of_atoms": 0.75, "formation_energy_eV_per_atom": -1.705, "structure_is_from": "the Materials Project"}, {"formula": "CoFe2O4", "space_group": "Imma", "share_of_atoms": 0.25, "formation_energy_eV_per_atom": -1.6, "structure_is_from": "the Materials Project"}], "energy_above_that_mixture_meV_per_atom": 3}, "structure": {"cell": {"a": 5.973, "c": 8.458}, "sites": [["Zn", "1a", 0, 0, 0], ["Zn", "2g", 0, 0.5, 0.2492], ["Co", "1c", 0.5, 0.5, 0.5], ["Fe", "4j", 0.2502, 0, 0.375], ["Fe", "4k", 0.2499, 0.5, 0.8746], ["O", "4j", 0.2309, 0, 0.6152], ["O", "4j", 0.2695, 0, 0.1349], ["O", "4k", 0.2305, 0.5, 0.6349], ["O", "4k", 0.27, 0.5, 0.1142]], "relaxed_in": "r²SCAN+U (U = 2.3 eV on Co and 2.5 eV on Fe)", "before_relaxation": {"source": "a calculated one from the Materials Project", "space_group": "P-4m2", "cell": {"a": 6.049, "c": 8.553}, "sites": [["Zn", "1a", 0, 0, 0], ["Zn", "2g", 0, 0.5, 0.2499], ["Co", "1c", 0.5, 0.5, 0.5], ["Fe", "4j", 0.25, 0, 0.3751], ["Fe", "4k", 0.25, 0.5, 0.875], ["O", "4j", 0.2294, 0, 0.6146], ["O", "4j", 0.2707, 0, 0.1354], ["O", "4k", 0.2292, 0.5, 0.6353], ["O", "4k", 0.2707, 0.5, 0.1147]]}}, "notes_on_the_results": {"notes": ["Through its 4 O, each Zn shares corners with 12 Fe. Through its 4 O, Co shares corners with 12 Fe. Through its 6 O, Fe1 shares edges with 6 Fe, and corners with 4 Zn and 2 Co. Through its 6 O, Fe2 shares edges with 6 Fe, and corners with 5 Zn and 1 Co.", "Occupations of the d shells' natural orbitals, out of 1 for each spin, with U = 2.3 eV on Co and 2.5 eV on Fe: Co, majority 0.99 × 5 and minority 1.00 × 2, 0.10 × 3; Fe1, majority 1.00 × 3, 0.99 × 2 and minority 0.28, 0.27, 0.08 × 3; Fe2, majority 1.00 × 3, 0.99 × 2 and minority 0.27 × 2, 0.08 × 3.", "The electrons with a U may settle in several states, and this is the lowest that a search found in this cell.", "Whether the band gap is direct is left open, since the calculated cell, of 56 atoms, is nearly 4 copies of a smaller one, whose bands it folds together."]}, "run_times": {"relaxation_and_ground_state": ["The learned potential PET-OMat, first guess at the structure, which DFT may not use (28 atoms): 12 s on 4 vCPUs (Intel Xeon).", "r²SCAN+U single point, 61 runs: from 18 s (28 atoms, 36 k-points, spin-polarised, light settings) to 5.9 min (56 atoms, 100 k-points, spin-polarised) on 4 vCPUs, summing to 59 min.", "r²SCAN+U single point, 13 runs (spin-polarised): from 12 s (28 atoms, 36 k-points, light settings) to 31 s (28 atoms, 150 k-points) on 16 vCPUs, summing to 4.7 min.", "r²SCAN+U search for the lowest filling of the orbitals, 3 runs (spin-polarised, light settings): from 42 s (56 atoms, 9 k-points) to 20 min (28 atoms, 8 k-points) on 4 vCPUs (Intel Xeon), summing to 23 min.", "r²SCAN+U relaxation, 3 runs (spin-polarised): from 21 s (28 atoms, 36 k-points, 4 steps) to 38 s (28 atoms, 36 k-points, 5 steps) on 16 vCPUs (AMD EPYC), summing to 95 s.", "r²SCAN+U relaxation (28 atoms, 36 k-points, spin-polarised, 7 steps): 2.5 min on 4 vCPUs (Intel Xeon Platinum 8488C).", "r²SCAN+U single point with band energies (56 atoms, 100 k-points, bands at 30 k-points, spin-polarised): 2.3 min on 16 vCPUs (Intel Xeon).", "r²SCAN+U single point with band energies (56 atoms, 100 k-points, bands at 6 k-points, spin-polarised): 3.0 min on 4 vCPUs (AMD EPYC 9R45).", "Together these used 8.1 vCPU-hours."]}}